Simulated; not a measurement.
{"formula": "La2Pt3Ga6", "space_group": "P-62m", "property": "plasma frequency and Fermi velocity", "method": {"name": "r²SCAN", "program": "The DFT code and BoltzTraP2 26.3.1", "known_error": "In our tests on 28 metals, its plasma frequencies missed the measured ones by 13% in the median and were mostly too high, most of all in the magnets Fe and FeSn, at 1.7 and 2.6 times the measured."}, "notes": ["BoltzTraP2 interpolated the bands from 528 irreducible k-points. The sums over the Fermi surface are at 300 K, without spin–orbit coupling. The plasma frequency is Drude's, unscreened. All electrons are taken to have one mean free path λ, which isn't calculated. Correlations that make electrons heavier are left out."], "structure": {"cell": {"a": 7.699, "c": 4.297}, "sites": [["La", "2c", "1/3", "2/3", 0], ["Pt", "3g", 0.3657, 0, 0.5], ["Ga", "3f", 0.1914, 0, 0], ["Ga", "3g", 0.6947, 0, 0.5]], "relaxed_in": "r²SCAN", "starting_structure": "a calculated one from the Alexandria database"}, "values": {"plasma_frequency_eV": 3.8, "rms_fermi_velocity_1e5_m_per_s": 4.94, "resistivity_times_mean_free_path_1e-16_ohm_m2": 17.8, "lowest_plasma_frequency_eV": 3.32, "highest_plasma_frequency_eV": 4.61, "resistivity_times_mean_free_path_along_best_axis_1e-16_ohm_m2": 10.9, "resistivity_times_mean_free_path_along_worst_axis_1e-16_ohm_m2": 25.8}, "ground_state": {"method": "r²SCAN", "program": "dft", "energy_above_hull_meV_per_atom": 78, "magnetic_order": "none"}, "notes_on_the_results": {"notes": ["The plasma frequency is 3.32 eV in the ab plane and 4.61 along c, with a root mean square of 3.80. On their own k-mesh, these sums have 0.45 states per eV and atom at the Fermi level.", "The resistivity times λ is 25.8 × 10⁻¹⁶ Ω m² in the ab plane and 10.9 along c, with a harmonic mean of 17.8."]}, "run_times": {"this_property": ["r²SCAN single point with band energies (11 atoms, 225 k-points, bands at 42 k-points): 24 s on 4 vCPUs (AMD EPYC).", "r²SCAN single point with band energies, 6 runs (11 atoms, 225 k-points): from 11 s (bands at 96 k-points) to 33 s (bands at 320 k-points) on 16 vCPUs, summing to 2.4 min.", "BoltzTraP2, band interpolation and Boltzmann transport, 4 runs (11 atoms, 7 bands): from 5 s (42 irreducible k-points) to 7 s (528 irreducible k-points) on 4 vCPUs (Intel Xeon), summing to 23 s.", "Together these used 42 vCPU-minutes."]}}